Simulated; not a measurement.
{"formula": "PbO", "space_group": "Pmn2_1", "property": "Bader charges", "method": {"name": "r²SCAN+rVV10, with Bader's analysis of the density", "program": "our DFT code", "known_error": "In our tests on over 100 crystals, our DFT code's and VASP's mean charges of an element differed by 0.01 e in the median, and by about 0.3 e at most, in perchlorates, where our DFT code's match a calculation with all the electrons."}, "notes": ["A Bader charge is not an oxidation state: in a salt it's usually smaller, and in an alloy it also counts how the atoms share the space.", "Our own script averages the atoms' charges, and gives any maximum of the density on a bond between two like atoms of a non-metal or metalloid to those atoms.", "The values leave out spin–orbit coupling.", "The remaining notes are on the crystal's structure and ground state.", "The gap in r²SCAN+rVV10 is typically 20 to 30% too narrow, by our tests.", "With spin–orbit coupling a gap in r²SCAN+rVV10 is usually too narrow, so it needn't be nearer the real one than the gap without."], "caution": "The crystal's structure or ground state is in some doubt; see the notes after the results.", "values": {"mean_charges_e": {"Pb": 1.23, "O": -1.23}, "mean_basin_volumes_Å3": {"Pb": 24.1, "O": 13.5}}, "structure": {"cell": {"a": 3.489, "b": 6.042, "c": 3.567}, "sites": [["Pb", "2a", 0, 0.2292, 0], ["O", "2a", 0, 0.8657, 0.0882]], "relaxed_in": "r²SCAN+rVV10", "starting_structure": "a calculated one from the Alexandria database"}, "ground_state": {"method": "r²SCAN+rVV10", "program": "our DFT code", "energy_above_hull_meV_per_atom": 35, "magnetic_order": "none"}, "notes_on_the_results": {"notes": ["The remaining notes are on the crystal's structure and ground state.", "The crystal lies 35 meV per atom above another structure of this formula, a measured one (COD 9012701) in space group P4/nmm."]}, "run_times": {"this_property": ["Our DFT code, r²SCAN+rVV10 single point with Bader charges (4 atoms, 486 k-points): 12 s on 4 vCPUs (AMD EPYC)."]}}